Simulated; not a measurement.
{"formula": "Mg3CrBr8", "space_group": "C2/m", "property": "refractive index and optical absorption", "method": {"name": "r²SCAN+U+rVV10 by independent particles, moved to HSE06's gap, without excitons, local fields, phonons or spin–orbit coupling", "program": "dft", "known_error": "We have no test on magnets, and in our tests on 54 other crystals with direct gaps over 1.2 eV, it missed the refractive index measured below the gap by 3% on average."}, "notes": ["The onsets share the error of HSE06's gap. In our tests on 44 magnetic insulators of 3d metals, HSE06 missed the measured gap, mostly an edge of absorption, by 0.7 eV on average, and was usually too wide.", "The remaining notes are on the crystal's structure and ground state.", "In our tests on five chlorides and bromides, the gap in r²SCAN with a U was up to 1.5 eV too narrow.", "r²SCAN+U+rVV10 can choose the wrong magnetic order, or give one to a crystal that really has none."], "caution": "Some of these results are doubtful; see the notes after them.", "values": {"refractive_index_at_long_wavelengths": 1.83, "electronic_permittivity": 3.34, "refractive_index_at_589_nm": 1.86, "refractive_index_at_589_nm_by_polarisation": {"at 24° from c": 1.83, "at 15° from b": 1.86, "at 17° from a": 1.89}, "birefringence_at_long_wavelengths": 0.047, "birefringence_at_589_nm": 0.06, "abbe_number": null, "onset_of_direct_absorption_at_1_per_μm_eV": 2.64, "onset_above_band_gap_eV": 0.05, "onset_of_direct_absorption_at_10_per_μm_eV": 6.01, "direct_absorption_at_589_nm_per_μm": 0, "efficiency_of_an_ideal_solar_cell_0.5_μm_thick_by_direct_absorption_percent": 3.9}, "structure": {"cell": {"a": 13.134, "b": 7.727, "c": 7.71, "beta": 125.71}, "sites": [["Mg", "2a", 0, 0, 0], ["Mg", "4e", 0.25, 0.25, 0], ["Cr", "2b", 0, 0.5, 0], ["Br", "4i", 0.2499, 0, 0.2395], ["Br", "4i", 0.2606, 0, 0.7653], ["Br", "8j", 0.0028, 0.2445, 0.7582]], "relaxed_in": "r²SCAN+U+rVV10 (U = 1 eV on Cr)", "starting_structure": "a calculated one from the Alexandria database"}, "ground_state": {"method": "r²SCAN+U+rVV10", "program": "dft", "energy_above_hull_meV_per_atom": 10, "magnetic_order": "antiferromagnetic", "kind_of_order_is_decided_in_this_method": false}, "notes_on_the_results": {"notes": ["Every transition is moved up by 1.49 eV, which makes the least direct gap 2.62 eV, as in HSE06. The band gap in HSE06 is 2.59 eV, and without phonons nothing is absorbed between the two.", "The transition across r²SCAN+U+rVV10's least direct gap is forbidden or nearly so: its Kane energy 2|p|²/m is under 0.01 eV. No transition at that point up to 3.0 eV higher has a mean Kane energy of 1 eV.", "Some polarisation reaches 1 per μm at 2.62 eV, but from 2.88 to 4.66 eV none does, and only at 4.78 eV do they all. The first polarisation lies at 40° from a and the last at 62° from c, 73° apart. In between, the strongest absorption falls back to 0.00 per μm, at 3.06 eV.", "Up to 10 eV, the mean ε₂, smoothed by 0.1 eV, has peaks of 0.59 at 4.9 eV, 0.71 at 6.1 eV and 6.7 at 9.4 eV.", "The mean index rises by 0.0508 from 656 to 486 nm, for an Abbe number of 17.0, which doesn't count, since the crystal absorbs at or near those wavelengths.", "Sunlight (AM1.5G) offers 5.2 mA/cm² above the band gap of 2.59 eV, of which a film 500 nm thick on a mirror, with no reflection at its front, absorbs 1.9. With only the radiative loss of a perfect absorber with that gap, a film's efficiency would be 3.9%. That is as uncertain as the absorption near the edge.", "The shift exceeds the gap that it corrects, so the strength of the absorption near the edge is uncertain. Where that absorption is strong, the index is uncertain too, even at long wavelengths. In a magnet one shift for all transitions is crude, and those within an ion's own shell, which colour many such crystals, are missing. Local fields would lower the index and the absorption most for light polarised perpendicular to its layers. In our tests on four layered semiconductors, that index less the one within the layers was 0.2 to 0.6 too high, so a large birefringence may be half the real one, and a small one many times too small or of the wrong sign.", "A weaker band lies below the main absorption, and the onset at 1 per μm may be either's.", "The remaining notes are on the crystal's structure and ground state.", "The magnetic order is undecided, since the lowest states are too close to rank with confidence.", "The gap depends on the order: in r²SCAN+U+rVV10 and on the same k-points, another state, with a net moment of 4.0 μB per formula unit, has a gap that is 0.42 eV narrower."]}, "run_times": {"this_property": ["HSE06 single point with band energies (24 atoms, 12 k-points, bands at 7 k-points, spin-polarised): 78 s on 32 vCPUs (Intel Xeon).", "r²SCAN+U+rVV10 single point with independent-particle optics (24 atoms, 64 k-points, 224 bands, k·p interpolation between the k-points, spin-polarised): 2.1 min on 16 vCPUs (Intel Xeon).", "r²SCAN+U+rVV10 single point with independent-particle optics (24 atoms, 64 k-points, 1 k-point for the optics, 47 empty bands, spin-polarised): 95 s on 16 vCPUs (Intel Xeon).", "Together these used 1.7 vCPU-hours."]}}